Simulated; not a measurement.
{"formula": "Rb2SeCl6", "space_group": "Fm-3m", "property": "electric field gradients and quadrupole couplings", "method": {"name": "r²SCAN+rVV10", "program": "dft", "known_error": "In our tests on 74 crystals, 83 quadrupole couplings of various elements lay typically 10% from the measured ones, and within 25% four times in five, though small ones can be far off."}, "notes": ["The gradients are for atoms at rest. Vzz is the tensor's principal value of largest size. A coupling is the size of eQVzz/h, for the isotope's tabulated quadrupole moment Q (Stone, IAEA, INDC(NDS)-0833, 2021).", "The remaining notes are on the crystal's structure and ground state.", "The gap of a halide in r²SCAN+rVV10 is typically 25 to 35% too narrow, by our tests."], "values": {"sites": {"Rb": {"Vzz_1e21_V_per_m2": 0.0}, "Se": {"Vzz_1e21_V_per_m2": 0.0}, "Cl": {"Vzz_1e21_V_per_m2": 21.0, "asymmetry": 0.0, "Vzz_axis": "along ⟨100⟩ (towards a neighbouring Se)", "isotope": "35Cl", "quadrupole_coupling_size_MHz": 41.5, "highest_NQR_line_MHz": 20.8}}}, "structure": {"cell": {"a": 9.92}, "sites": [["Rb", "8c", 0.25, 0.25, 0.25], ["Se", "4a", 0, 0, 0], ["Cl", "24e", 0.2432, 0, 0]], "relaxed_in": "r²SCAN+rVV10", "starting_structure": "a measured one from the Crystallography Open Database"}, "ground_state": {"method": "r²SCAN+rVV10", "program": "dft", "energy_above_hull_meV_per_atom": 0, "magnetic_order": "none"}, "notes_on_the_results": {"notes": ["Among the atoms of Cl, Vzz lies along 3 different directions.", "By Löwdin's projections, Cl's p orbital along the axis of Vzz holds 1.54 electrons, and the two across it 1.95 each on average. These counts move charge from anions to cations, so they compare only between sites with like neighbours, and to about 0.03 electron. In our tests such counts followed large changes of a gradient, but not always those of about 10%."]}, "run_times": {"this_property": ["r²SCAN+rVV10 single point with electric field gradients (9 atoms, 6×6×6 k-mesh): 9 s on 4 vCPUs (AMD EPYC).", "r²SCAN+rVV10 single point (9 atoms, 6×6×6 k-mesh): 19 s on 4 vCPUs (Intel Xeon).", "Together these used 1.9 vCPU-minutes."]}}